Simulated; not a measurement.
{"formula": "Au4Zn5", "space_group": "I4/mmm", "property": "optical response and colour of a metal", "method": {"name": "r²SCAN", "program": "dft", "known_error": "In our tests on 21 metals, its reflectance near 633 nm missed the measured one by 4 percentage points in the median, but by 19 to 28 in copper, TiN and AuAl₂, and in an earlier test by 38 in VN."}, "notes": ["The spectrum is that of independent particles, without local fields or spin–orbit coupling. The free electrons' damping isn't calculated, but taken as 0.1 eV. The transitions between bands are smeared by 0.1 eV, and their lifetimes, which would smooth peaks and dips, are left out.", "A reflectance is a flat surface's at normal incidence, and the colour is that of its mirror reflection in daylight. They and ε are means over polarisations. The film is free-standing and has that mean ε, and the sunlight is AM1.5G. The sphere is far smaller than the wavelength, and a value for a range is a mean over photon energy.", "r²SCAN puts the filled d bands of Au too high, so any transitions from them begin too low, in a true metal by some tenths of an eV.", "The lowest plasmon is taken as the first energy at which ε₁ rises through zero with an ε₂ under 2, or under 5 if that zero is sharp."], "values": {"unscreened_plasma_energy_of_free_electrons_eV": 8.41, "polarisation_of_plasmon_and_onset": "none, as they are those of the mean ε", "lowest_plasmon_eV": null, "interband_onset_eV": null, "reflectance_percent": {"450 nm": 74, "550 nm": 78, "633 nm": 80, "650 nm": 80}, "permittivity_at_633_nm": {"ε1": -23, "ε2": 16}, "interband_ε2": {"0.5 eV": 67, "0.75 eV": 43, "1 eV": 24, "1.25 eV": 19, "1.5 eV": 21, "2 eV": 14, "3 eV": 6.9, "5 eV": 4.2}, "plasmonic_quality_−ε1/ε2_at_633_nm": 1.5, "colour_CIELAB": {"L*": 91, "a*": 0, "b*": 3, "C*": 3}, "sunlight_absorbed_by_an_opaque_piece_percent": 18, "daylight_through_a_10_nm_film_percent": 24, "width_of_hyperbolic_range_eV": 0.0, "absorption_of_a_small_sphere_in_water_um2_per_um3": {"400 to 700 nm": 13, "700 to 1350 nm": 2.0}, "mean_interband_ε2_from_800_to_2500_nm": 32}, "structure": {"cell": {"a": 8.374, "c": 3.986}, "sites": [["Au", "8i", 0.3153, 0, 0], ["Zn", "2a", 0, 0, 0], ["Zn", "8h", 0.3338, 0.3338, 0]], "relaxed_in": "r²SCAN", "starting_structure": "a calculated one from the Alexandria database"}, "ground_state": {"method": "r²SCAN", "program": "dft", "energy_above_hull_meV_per_atom": 51, "magnetic_order": "none"}, "notes_on_the_results": {"notes": ["The mean ε₁ first rises through zero at 10.32 eV, but with an ε₂ of 2.2 that is too damped to count as a plasmon. With such a loss a zero counts only if its width is under a fifth of its energy, and this one's width is 10.08 eV. The mean ε has no plasmon up to 22 eV.", "The mean ε₂ of the transitions between bands is already over 1 at 0.3 eV, the lowest energy that is looked at, so no onset is given.", "At 633 nm, depending on the polarisation, it reflects 80% across c and 82% along c, a contrast of 2 points.", "The absorption of a small sphere of it in water has no strong, clear peak between 0.5 and 5 eV, but rises to 109 μm² per μm³ by 5 eV. The sphere's plasmon needs ε₁ near −3.5 and a small ε₂.", "The remaining notes are on the crystal's structure and ground state.", "Another structure of this formula, one from Alexandria in space group C2/m, lies 25 meV per atom below the crystal."]}, "run_times": {"this_property": ["r²SCAN single point with independent-particle optics (9 atoms, 648 k-points, 113 bands, k·p interpolation between the k-points): 2.1 min on 4 vCPUs (Intel Xeon)."]}}